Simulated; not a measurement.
{"formula": "Th(SO4)(OH)2", "space_group": "Pnma", "property": "phonon spectrum", "method": {"name": "harmonic phonons by finite displacements in r²SCAN", "program": "The DFT code for the forces and phonopy 4.13 for the interpolation, with our own scripts for the force constants and sums", "known_error": "In our tests of r²SCAN on insulators without moments, the highest optical frequency at Γ, without any longitudinal shift, was typically 1.3% from the measured one (91 crystals) and the entropy at 298 K 1.2% (62), with nine in ten within about 6 and 4%, but one soft polar mode was 30% too low."}, "notes": ["The force constants are from frozen waves at 8 distinct wavevectors, on a superlattice that is at least 12 Å across.", "The LO–TO splitting is from Born charges and ε∞ found by perturbation theory with r²SCAN.", "The optical frequencies at Γ are without the shift of the longitudinal modes.", "The sums over the modes are given whether or not the crystal survives to each temperature, and leave out anharmonicity and thermal expansion.", "An instability between the calculated wavevectors could be missed, as could a weak one to a uniform strain.", "The Debye temperature is that of a Debye spectrum with the same mean frequency, and can lie far from the usual one, which rests on the sound waves.", "The dispersion's lines are in the reciprocal axes of the conventional cell, and run from Γ up to the wave that doubles the primitive cell. A point with * is interpolated, which is least sure for the lowest branches, and can make a real mode imaginary. At ζ = 0 the longitudinal modes have their shift for that direction. Only the lowest and the highest modes are listed, and … stands for the rest.", "Wavevectors q are in the reciprocal axes of the conventional cell.", "The vibrations are calculated without spin–orbit coupling, which can shift them with such heavy atoms.", "The remaining notes are on the crystal's structure and ground state.", "The gap in r²SCAN is typically 20 to 30% too narrow, by our tests."], "values": {"has_imaginary_modes": false, "highest_frequency_cm-1": 3738, "optical_frequencies_at_gamma_cm-1": [32, 58, 59, 64, 81, 85, 86, 87, 89, 99, 114, 117, 122, 124, 128, 135, 143, 146, 151, 152, 156, 157, 158, 159, 160, 165, 165, 173, 177, 180, 180, 183, 189, 191, 194, 207, 210, 217, 223, 242, 242, 326, 326, 331, 331, 338, 339, 364, 366, 387, 404, 422, 423, 425, 429, 436, 437, 437, 438, 445, 452, 458, 462, 465, 467, 483, 484, 485, 497, 542, 567, 577, 581, 590, 596, 598, 604, 608, 614, 618, 618, 620, 622, 640, 641, 705, 714, 719, 725, 788, 797, 812, 838, 1022, 1029, 1030, 1034, 1073, 1075, 1087, 1088, 1092, 1094, 1112, 1125, 1140, 1168, 1177, 1179, 3714, 3715, 3715, 3715, 3721, 3723, 3724, 3737], "highest_longitudinal_frequency_at_gamma_cm-1": 3738, "frequencies_at_zone_boundary_cm-1": {"q = (1/2, 0, 0)": [26, 26, 37, 37, 53, 53, 58, 58, 87, 87, 90, 90, 106, 106, 124, 124, 124, 124, 141, 141, 145, 145, 158, 158, 160, 160, 161, 161, 172, 172, 178, 178, 182, 182, 186, 186, 202, 202, 212, 212, 220, 220, 242, 242, 326, 326, 331, 331, 339, 339, 365, 365, 407, 407, 419, 419, 426, 426, 436, 436, 443, 443, 448, 448, 456, 456, 466, 466, 484, 484, 495, 495, 551, 551, 585, 585, 592, 592, 602, 602, 610, 610, 619, 619, 623, 623, 645, 645, 708, 708, 723, 723, 791, 791, 833, 833, 1026, 1026, 1032, 1032, 1074, 1074, 1088, 1088, 1093, 1093, 1132, 1132, 1168, 1168, 1188, 1188, 3714, 3714, 3715, 3715, 3724, 3724, 3737, 3737], "q = (1/2, 0, 1/2)": [47, 47, 53, 53, 65, 65, 74, 74, 82, 82, 83, 83, 88, 88, 119, 119, 130, 130, 135, 135, 147, 147, 154, 154, 155, 155, 159, 159, 174, 174, 180, 180, 181, 181, 185, 185, 202, 202, 205, 205, 220, 220, 241, 241, 326, 326, 333, 333, 339, 339, 364, 364, 400, 400, 420, 420, 427, 427, 438, 438, 442, 442, 443, 443, 457, 457, 467, 467, 484, 484, 496, 496, 566, 566, 594, 594, 594, 594, 599, 599, 610, 610, 620, 620, 632, 632, 632, 632, 709, 709, 722, 722, 810, 810, 813, 813, 1026, 1026, 1031, 1031, 1090, 1090, 1090, 1090, 1100, 1100, 1113, 1113, 1143, 1143, 1213, 1213, 3714, 3714, 3715, 3715, 3724, 3724, 3731, 3731], "q = (0, 0, 1/2)": [47, 47, 58, 58, 61, 61, 74, 74, 81, 81, 83, 83, 91, 91, 119, 119, 124, 124, 143, 143, 143, 143, 154, 154, 159, 159, 165, 165, 168, 168, 176, 176, 178, 178, 188, 188, 201, 201, 207, 207, 223, 223, 242, 242, 326, 326, 333, 333, 339, 339, 365, 365, 400, 400, 425, 425, 426, 426, 436, 436, 440, 440, 443, 443, 460, 460, 467, 467, 483, 483, 496, 496, 570, 570, 590, 590, 594, 594, 600, 600, 610, 610, 620, 620, 630, 630, 633, 633, 709, 709, 722, 722, 803, 803, 821, 821, 1026, 1026, 1031, 1031, 1090, 1090, 1091, 1091, 1096, 1096, 1124, 1124, 1140, 1140, 1211, 1211, 3714, 3714, 3715, 3715, 3722, 3722, 3731, 3731], "q = (0, 1/2, 1/2)": [49, 49, 55, 55, 73, 73, 77, 77, 93, 93, 107, 107, 119, 119, 132, 132, 133, 133, 138, 138, 148, 148, 155, 155, 165, 165, 165, 165, 167, 167, 171, 171, 179, 179, 183, 183, 204, 204, 207, 207, 213, 213, 213, 213, 345, 345, 346, 346, 361, 361, 366, 366, 403, 403, 418, 418, 433, 433, 434, 434, 439, 439, 451, 451, 460, 460, 464, 464, 509, 509, 513, 513, 548, 548, 556, 556, 600, 600, 606, 606, 608, 608, 611, 611, 623, 623, 626, 626, 749, 749, 757, 757, 779, 779, 789, 789, 1028, 1028, 1028, 1028, 1076, 1076, 1080, 1080, 1113, 1113, 1124, 1124, 1178, 1178, 1180, 1180, 3717, 3717, 3717, 3717, 3720, 3720, 3722, 3722], "q = (0, 1/2, 0)": [55, 55, 62, 62, 76, 76, 78, 78, 97, 97, 100, 100, 120, 120, 122, 122, 134, 134, 141, 141, 146, 146, 148, 148, 149, 149, 165, 165, 167, 167, 176, 176, 192, 192, 193, 193, 198, 198, 204, 204, 216, 216, 219, 219, 345, 345, 347, 347, 362, 362, 365, 365, 407, 407, 423, 423, 435, 435, 436, 436, 444, 444, 447, 447, 456, 456, 465, 465, 507, 507, 514, 514, 546, 546, 548, 548, 602, 602, 609, 609, 610, 610, 613, 613, 621, 621, 621, 621, 747, 747, 759, 759, 779, 779, 788, 788, 1028, 1028, 1028, 1028, 1077, 1077, 1084, 1084, 1109, 1109, 1125, 1125, 1177, 1177, 1187, 1187, 3717, 3717, 3718, 3718, 3719, 3719, 3722, 3722], "q = (1/2, 1/2, 1/2)": [59, 59, 59, 59, 68, 68, 68, 68, 97, 97, 97, 97, 126, 126, 126, 126, 137, 137, 137, 137, 153, 153, 153, 153, 166, 166, 166, 166, 169, 169, 169, 169, 179, 179, 179, 179, 205, 205, 205, 205, 213, 213, 213, 213, 346, 346, 346, 346, 363, 363, 363, 363, 411, 411, 411, 411, 430, 430, 430, 430, 449, 449, 449, 449, 462, 462, 462, 462, 511, 511, 511, 511, 552, 552, 552, 552, 603, 603, 603, 603, 611, 611, 611, 611, 624, 624, 624, 624, 752, 752, 752, 752, 785, 785, 785, 785, 1028, 1028, 1028, 1028, 1078, 1078, 1078, 1078, 1116, 1116, 1116, 1116, 1180, 1180, 1180, 1180, 3718, 3718, 3718, 3718, 3721, 3721, 3721, 3721], "q = (1/2, 1/2, 0)": [62, 62, 62, 62, 72, 72, 72, 72, 99, 99, 99, 99, 123, 123, 123, 123, 136, 136, 136, 136, 146, 146, 146, 146, 160, 160, 160, 160, 170, 170, 170, 170, 192, 192, 192, 192, 202, 202, 202, 202, 217, 217, 217, 217, 346, 346, 346, 346, 363, 363, 363, 363, 416, 416, 416, 416, 432, 432, 432, 432, 448, 448, 448, 448, 461, 461, 461, 461, 511, 511, 511, 511, 546, 546, 546, 546, 605, 605, 605, 605, 613, 613, 613, 613, 620, 620, 620, 620, 752, 752, 752, 752, 784, 784, 784, 784, 1028, 1028, 1028, 1028, 1080, 1080, 1080, 1080, 1115, 1115, 1115, 1115, 1183, 1183, 1183, 1183, 3718, 3718, 3718, 3718, 3721, 3721, 3721, 3721]}, "dispersion_cm-1": {"(ζ, 0, 0)": {"ζ = 0": [0, 0, 0, 32, 58, 59, 64, 81, 85, 86, 87, 89, 99, 114, 117, 122, 124, "…", 3715, 3723, 3724, 3737, 3738], "ζ = 1/4*": [14, 19, 27, 31, 52, 58, 62, 74, 83, 87, 89, 90, 101, 112, 119, "…", 3715, 3723, 3724, 3737, 3738], "ζ = 1/2": [26, 26, 37, 37, 53, 53, 58, 58, 87, 87, 90, 90, 106, 106, 124, 124, 124, 124, 141, 141, 145, 145, 158, 158, 160, 160, 161, 161, 172, 172, "…", 1188, 1188, 3714, 3714, 3715, 3715, 3723, 3723, 3737, 3737]}, "(0, ζ, 0)": {"ζ = 0": [0, 0, 0, 32, 58, 59, 64, 82, 85, 86, 87, 89, 99, 114, 117, 122, 124, "…", 3715, 3721, 3723, 3724, 3737], "ζ = 1/4*": [30, 39, 49, 57, 63, 74, 76, 78, 85, 91, 92, 104, 115, 115, 122, 122, 122, "…", 3716, 3720, 3722, 3722, 3731], "ζ = 1/2": [55, 55, 62, 62, 76, 76, 78, 78, 97, 97, 101, 101, 120, 120, 122, 122, 134, 134, 141, 141, 147, 147, 148, 148, 149, 149, 165, 165, 167, 167, "…", 1187, 1187, 3717, 3717, 3718, 3718, 3719, 3719, 3722, 3722]}, "(0, 0, ζ)": {"ζ = 0": [0, 0, 0, 32, 58, 59, 64, 81, 85, 86, 87, 89, 99, 114, 117, 122, 124, "…", 3715, 3721, 3723, 3728, 3737], "ζ = 1/4*": [31, 32, 43, 46, 53, 59, 73, 75, 78, 79, 87, 90, 95, 106, 122, "…", 3715, 3715, 3721, 3723, 3729, 3735], "ζ = 1/2": [47, 47, 58, 58, 61, 61, 74, 74, 81, 81, 83, 83, 91, 91, 119, 119, 124, 124, 143, 143, 143, 143, 154, 154, 159, 159, 165, 165, 168, 168, "…", 1211, 1211, 3714, 3714, 3715, 3715, 3722, 3722, 3731, 3731]}}, "density_of_states": {"bin_width_cm-1": 200, "percent_of_modes": [31, 14, 20, 14, 1, 13, 0, 0, 0, 0, 0, 0, 0, 0, 0, 0, 0, 0, 7]}, "mean_frequency_cm-1": 676, "mean_frequency_by_element_cm-1": {"Th": 122, "H": 1585, "S": 693, "O": 463}, "debye_temperature_of_the_mean_frequency_K": 1297, "widest_gap_cm-1": 2489, "branch_groups": [{"branches": 44, "range_cm-1": [0, 244], "kinetic_energy_percent": {"O": 64, "Th": 26}}, {"branches": 28, "range_cm-1": [326, 519], "kinetic_energy_percent": {"O": 80, "H": 17}}, {"branches": 16, "range_cm-1": [536, 649], "kinetic_energy_percent": {"O": 56, "H": 25, "S": 18}}, {"branches": 4, "range_cm-1": [705, 762], "kinetic_energy_percent": {"H": 85, "O": 14}}, {"branches": 4, "range_cm-1": [773, 838], "kinetic_energy_percent": {"H": 85, "O": 14}}, {"branches": 4, "range_cm-1": [1022, 1034], "kinetic_energy_percent": {"O": 99}}, {"branches": 12, "range_cm-1": [1071, 1225], "kinetic_energy_percent": {"O": 56, "S": 43}}, {"branches": 8, "range_cm-1": [3714, 3738], "kinetic_energy_percent": {"H": 94}}], "zero_point_energy_meV_per_atom": 125.7, "vibrational_free_energy_meV_per_atom": {"50 K": 125, "100 K": 124, "200 K": 115, "298 K": 100, "600 K": 24, "1000 K": -125}, "vibrational_entropy_J_per_K_mol_atoms": {"50 K": 1.7, "100 K": 5.2, "200 K": 11.8, "298 K": 17.4, "600 K": 30.2, "1000 K": 41.1}, "isochoric_heat_capacity_J_per_K_mol_atoms": {"50 K": 3.2, "100 K": 7.1, "200 K": 12.3, "298 K": 15.7, "600 K": 20.4, "1000 K": 22.3}, "isochoric_specific_heat_at_298_K_J_per_g_K": 0.434, "mean_on_site_force_constant_N_per_m": {"Th": 320, "H": 274, "S": 1239, "O": 363}, "rms_displacement_along_one_axis_at_298_K_Å": {"Th": 0.08, "H": 0.2, "S": 0.084, "O": 0.122}, "rms_displacement_along_one_axis_at_0_K_Å": {"Th": 0.03, "H": 0.154, "S": 0.041, "O": 0.066}, "rms_displacement_by_axis_at_298_K_Å": {"Th": {"a": 0.085, "b": 0.075, "c": 0.08}, "H": {"a": 0.156, "b": 0.215, "c": 0.222}, "S": {"a": 0.085, "b": 0.087, "c": 0.08}, "O": {"a": 0.112, "b": 0.129, "c": 0.124}}}, "structure": {"cell": {"a": 11.752, "b": 6.065, "c": 7.11}, "sites": [["Th", "4c", 0.0633, 0.25, 0.1484], ["H", "8d", 0.1603, -0.0178, 0.8338], ["S", "4c", 0.3609, 0.25, 0.948], ["O", "4c", 0.272, 0.25, 0.0956], ["O", "4c", 0.4735, 0.25, 0.0375], ["O", "8d", 0.0881, 0.5023, 0.8979], ["O", "8d", 0.1539, 0.5516, 0.3297]], "relaxed_in": "r²SCAN", "starting_structure": "a measured one from the Crystallography Open Database"}, "ground_state": {"method": "r²SCAN", "program": "dft", "energy_above_hull_meV_per_atom": 0, "magnetic_order": "none"}, "notes_on_the_results": {"notes": ["The zone's boundary is listed only where a wave doubles the cell. The softest mode there has 55% of its kinetic energy on Th and 35% on O, and moves the atoms mostly along b. O moves furthest."]}, "run_times": {"this_property": ["r²SCAN single point (40 atoms, 32 k-points): 27 s on 4 vCPUs (AMD EPYC).", "r²SCAN single point, 147 runs: from 12 s (40 atoms, 32 k-points) to 40 s (80 atoms, 16 k-points) on 16 vCPUs, summing to 72 min.", "r²SCAN DFPT permittivity and Born charges with their ground state (40 atoms, 16 k-points, further k-points of its own for the field's response): 20 s on 16 vCPUs (AMD EPYC).", "phonopy, phonon spectrum and thermal properties from given force constants (40 atoms): 8 s on 4 vCPUs (AMD EPYC).", "phonopy, phonon density of states from given force constants (40 atoms): 3 s on 4 vCPUs (AMD EPYC).", "phonopy, phonon dispersion from given force constants (40 atoms): 2 s on 4 vCPUs (AMD EPYC).", "Together these used 19 vCPU-hours."]}}